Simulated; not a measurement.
{"formula": "CaAgIn2", "space_group": "Cmcm", "property": "Bader charges", "method": {"name": "r²SCAN, with Bader's analysis of the density", "program": "our DFT code", "known_error": "In our tests on over 100 crystals, our DFT code's and VASP's mean charges of an element differed by 0.01 e in the median, and by about 0.3 e at most, in perchlorates, where our DFT code's match a calculation with all the electrons."}, "notes": ["A Bader charge is not an oxidation state: in a salt it's usually smaller, and in an alloy it also counts how the atoms share the space.", "Our own script averages the atoms' charges, and gives any maximum of the density on a bond between two like atoms of a non-metal or metalloid to those atoms.", "Electrons between the atoms, as in an electride, count as an atom's unless the density has a maximum there."], "structure": {"cell": {"a": 4.687, "b": 10.896, "c": 7.538}, "sites": [["Ca", "4c", 0, 0.0786, 0.25], ["Ag", "4c", 0, 0.7913, 0.25], ["In", "8f", 0, 0.3663, 0.0525]], "relaxed_in": "r²SCAN", "starting_structure": "a calculated one from the Alexandria database"}, "values": {"mean_charges_e": {"Ca": 1.38, "Ag": -0.82, "In": -0.28}, "mean_basin_volumes_Å3": {"Ca": 15.2, "Ag": 25.1, "In": 28.0}}, "ground_state": {"method": "r²SCAN", "program": "our DFT code", "energy_above_hull_meV_per_atom": 5, "magnetic_order": "none"}, "run_times": {"this_property": ["Our DFT code, r²SCAN single point with Bader charges (8 atoms, 540 k-points): 26 s on 4 vCPUs (AMD EPYC)."]}}